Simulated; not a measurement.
{"formula": "C6H8CoO4", "space_group": "P2/c", "property": "refractive index and optical absorption", "method": {"name": "r²SCAN+rVV10 by independent particles, moved to HSE06's gap, without excitons, local fields, phonons or spin–orbit coupling", "program": "dft", "known_error": "We have no test on magnets, and in our tests on 54 other crystals with direct gaps over 1.2 eV, it missed the refractive index measured below the gap by 3% on average."}, "notes": ["The onsets share the error of HSE06's gap. In our tests on 44 magnetic insulators of 3d metals, HSE06 missed the measured gap, mostly an edge of absorption, by 0.7 eV on average, and was usually too wide.", "The remaining notes are on the crystal's structure and ground state.", "Without a U, the gap in r²SCAN+rVV10 of a compound with moments on an open d shell can be several times too narrow.", "r²SCAN+rVV10 can choose the wrong magnetic order, or give one to a crystal that really has none."], "caution": "Some of these results are doubtful; see the notes after them.", "structure": {"cell": {"a": 15.863, "b": 4.744, "c": 9.131, "beta": 89.26}, "sites": [["Co", "4g", 0.2442, 0.0373, 0.2944], ["H", "4g", -0.0036, 0.2803, 0.6229], ["H", "4g", 0.0646, 0.2648, 0.4713], ["H", "4g", 0.0625, 0.2452, 0.1911], ["H", "4g", 0.1323, 0.2802, 0.0453], ["H", "4g", 0.3619, 0.446, 0.4059], ["H", "4g", 0.4228, 0.1429, 0.3844], ["H", "4g", 0.442, 0.4189, 0.1289], ["H", "4g", 0.5011, 0.2708, 0.6179], ["C", "4g", 0.0309, 0.4119, 0.544], ["C", "4g", 0.0942, 0.4041, 0.1229], ["C", "4g", 0.1549, 0.4391, 0.7182], ["C", "4g", 0.3359, 0.1269, 0.5603], ["C", "4g", 0.3979, 0.2887, 0.4674], ["C", "4g", 0.4686, 0.4277, 0.5513], ["O", "4g", 0.1451, 0.1766, 0.7354], ["O", "4g", 0.2154, 0.4337, 0.2791], ["O", "4g", 0.2726, 0.0092, 0.5022], ["O", "4g", 0.3465, 0.1099, 0.697]], "relaxed_in": "r²SCAN+rVV10", "starting_structure": "a measured one from the Crystallography Open Database"}, "values": {"refractive_index_at_long_wavelengths": 1.59, "electronic_permittivity": 2.51, "refractive_index_at_589_nm": 1.6, "refractive_index_at_589_nm_by_polarisation": {"at 37° from a": 1.55, "along b": 1.61, "at 36° from c": 1.64}, "birefringence_at_long_wavelengths": 0.082, "birefringence_at_589_nm": 0.086, "abbe_number": 63, "onset_of_direct_absorption_at_1_per_μm_eV": 5.22, "onset_above_band_gap_eV": 0.03, "onset_of_direct_absorption_at_10_per_μm_eV": 5.68, "direct_absorption_at_589_nm_per_μm": 0, "efficiency_of_an_ideal_solar_cell_0.5_μm_thick_by_direct_absorption_percent": 0.0}, "ground_state": {"method": "r²SCAN+rVV10", "program": "dft", "energy_above_hull_meV_per_atom": 112, "magnetic_order": "antiferromagnetic"}, "notes_on_the_results": {"notes": ["Every transition is moved up by 2.70 eV, which makes the least direct gap 5.22 eV, as in HSE06. The band gap in HSE06 is 5.19 eV, and without phonons nothing is absorbed between the two.", "The transition across r²SCAN+rVV10's least direct gap is weak: its Kane energy 2|p|²/m is 0.01 eV, as a mean over polarisations. Several states lie at each end, and the Kane energy is summed over those at one end. The first transition at that point whose mean Kane energy is 1 eV or more lies 2.90 eV higher.", "Some polarisation reaches 1 per μm at 5.22 eV, and each has done so by 6.15 eV. But they don't all reach it at once until 6.51 eV.", "Up to 12 eV, the mean ε₂, smoothed by 0.1 eV, has peaks of 0.60 at 7.1 eV, 1.8 at 8.2 eV and 1.7 at 9.9 eV.", "The shift exceeds the gap that it corrects, so the strength of the absorption near the edge is uncertain. Where that absorption is strong, the index is uncertain too, even at long wavelengths. In a magnet one shift for all transitions is crude, and those within an ion's own shell, which colour many such crystals, are missing."]}, "run_times": {"this_property": ["HSE06 single point with band energies (152 atoms, 6 k-points, bands at 3 k-points, spin-polarised): 2.0 min on 32 vCPUs (AMD EPYC).", "r²SCAN+rVV10 single point with independent-particle optics (152 atoms, 28 k-points, 677 bands, k·p interpolation between the k-points, spin-polarised): 6.2 min on 16 vCPUs (AMD EPYC).", "r²SCAN+rVV10 single point with independent-particle optics (152 atoms, 28 k-points, 1 k-point for the optics, 246 empty bands, spin-polarised): 5.8 min on 16 vCPUs (AMD EPYC).", "Together these used 4.3 vCPU-hours."]}}